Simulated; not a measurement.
{"formula": "Tm2Cu2O5", "space_group": "Pna2_1", "property": "band gap", "method": {"name": "HSE06, without phonons or spin–orbit coupling", "program": "our DFT code", "known_error": "In our tests on nine magnetic oxides of copper, HSE06's gap was always wider than the measured one, by 1.4 eV on average."}, "notes": ["HSE06's band edges were sought on its k-mesh, at points where the ground state's bands lie at or near their edges, and where its own levels pointed to a narrower gap. So a place that symmetry doesn't fix is usually taken from those bands, and is only rough.", "Real 4f levels can lie within the gap, and absorb light below it.", "Excitations within a partly filled d shell can absorb light far below this gap.", "Coordinates of k are in the reciprocal axes of the conventional cell.", "The remaining notes are on the crystal's structure and ground state.", "Tm is calculated as trivalent, with its 4f electrons held in the core, so their moment and levels are left out. Its PAW file is pslibrary's, regenerated with an added f projector that was set by agreement with VASP.", "Tm's empty 4f level may really lie below the conduction band, and narrow the gap.", "r²SCAN can choose the wrong magnetic order, or give one to a crystal that really has none."], "values": {"band_gap_eV": 3.62, "gap_type": "indirect", "valence_top_at": "zone-boundary point k = (0, 0, 0.5)", "conduction_bottom_at": "zone-boundary point k = (0, 0.5, 0)", "least_direct_gap_eV": 3.65, "least_direct_gap_at": "near k = (0.33, 0, 0.5)", "sizes_of_the_largest_moments_within_atomic_spheres_μB": {"Cu": 0.72, "O": 0.14}}, "structure": {"cell": {"a": 10.696, "b": 3.421, "c": 12.318}, "sites": [["Tm", "4a", 0.0426, 0.2193, 0], ["Tm", "4a", 0.2077, 0.2189, 0.3289], ["Cu", "4a", 0.0111, 0.3431, 0.7172], ["Cu", "4a", 0.2383, 0.1523, 0.6123], ["O", "4a", 0.0714, 0.2798, 0.5661], ["O", "4a", 0.0765, 0.725, 0.3568], ["O", "4a", 0.1248, 0.3272, 0.1645], ["O", "4a", 0.1738, 0.7205, 0.9727], ["O", "4a", 0.1779, 0.2149, 0.7638]], "relaxed_in": "r²SCAN", "starting_structure": "a measured one from the Crystallography Open Database"}, "ground_state": {"method": "r²SCAN", "program": "our DFT code", "energy_above_hull_meV_per_atom": 29, "band_gap_eV": 1.46, "magnetic_order_without_4f_moments": "antiferromagnetic"}, "run_times": {"this_property": ["Our DFT code, HSE06 single point with band energies (36 atoms, 24 k-points, bands at 9 k-points, spin-polarised): 21 min on 32 vCPUs (AMD EPYC)."]}}